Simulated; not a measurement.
{"formula": "Zn4Se3S", "space_group": "P-43m", "property": "effective masses", "method": {"name": "r²SCAN without spin–orbit coupling or phonons, as the bare bands' conductivity masses, averaged over each edge's carriers at 300 K", "program": "The DFT code and BoltzTraP2 26.3.1", "known_error": "In our tests against HSE06 with spin–orbit coupling, r²SCAN's mean masses were 8% off for the electrons of 12 semiconductors and 13% off for the holes of nine, which were mostly too light."}, "notes": ["The distance to the next band is the least at one k-point, among the states within 0.1 eV of the edge.", "Spin–orbit coupling splits a degenerate valence top, and in our tests on nine cubic crystals made the holes' density-of-states mass 1.8 times lighter.", "The remaining notes are on the crystal's structure and ground state.", "The gap in r²SCAN is typically 20 to 30% too narrow, by our tests."], "structure": {"cell": {"a": 5.597}, "sites": [["Zn", "4e", 0.2436, 0.2436, 0.2436], ["Se", "3c", 0, 0.5, 0.5], ["S", "1a", 0, 0, 0]], "relaxed_in": "r²SCAN", "starting_structure": "an ordered model of a disordered alloy, made by putting other elements into a structure from the Materials Project or the Crystallography Open Database and relaxing it with the learned potential PET-OMat"}, "values": {"electron_mass_mₑ": 0.15, "electron_density_of_states_mass_mₑ": 0.15, "effective_density_of_conduction_states_at_300_K_per_cm3": 1.4e+18, "conduction_bottom_at": "Γ", "distance_to_the_next_conduction_band_eV": 1.2, "hole_mass_mₑ": 0.69, "hole_density_of_states_mass_mₑ": 2.0, "effective_density_of_valence_states_at_300_K_per_cm3": 7.3e+19, "valence_top_at": "Γ", "distance_to_the_next_valence_band_eV": 0.0}, "ground_state": {"method": "r²SCAN", "program": "dft", "energy_above_hull_meV_per_atom": 7, "magnetic_order": "none"}, "notes_on_the_results": {"notes": ["Three bands meet at the valence top."]}, "run_times": {"this_property": ["r²SCAN single point with band energies, 3 runs (8 atoms, 54 k-points): from 8 s (bands at 28 k-points) to 20 s (bands at 98 k-points) on 4 vCPUs (AMD EPYC), summing to 45 s.", "r²SCAN single point with band energies, 3 runs (8 atoms, 54 k-points): from 8 s (bands at 178 k-points) to 12 s (bands at 320 k-points) on 16 vCPUs (AMD EPYC), summing to 30 s.", "BoltzTraP2, band interpolation and Boltzmann transport (8 atoms, 4 bands, 441 irreducible k-points): 13 s on 4 vCPUs (Intel Xeon).", "Together these used 12 vCPU-minutes."]}}